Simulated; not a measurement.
{"formula": "HgPd2PtO6", "space_group": "Cmmm", "property": "Bader charges", "method": {"name": "r²SCAN, with Bader's analysis of the density", "program": "our DFT code", "known_error": "In our tests on over 100 crystals, our DFT code's and VASP's mean charges of an element differed by 0.01 e in the median, and by about 0.3 e at most, in perchlorates, where our DFT code's match a calculation with all the electrons."}, "notes": ["A Bader charge is not an oxidation state: in a salt it's usually smaller, and in an alloy it also counts how the atoms share the space.", "Our own script averages the atoms' charges, and gives any maximum of the density on a bond between two like atoms of a non-metal or metalloid to those atoms.", "Electrons between the atoms, as in an electride, count as an atom's unless the density has a maximum there.", "The values leave out spin–orbit coupling."], "caution": "The crystal's structure or ground state is in some doubt; see the notes after the results.", "values": {"mean_charges_e": {"Hg": 1.11, "Pd": 1.47, "Pt": 1.11, "O": -0.86}, "mean_basin_volumes_Å3": {"Hg": 16.4, "Pd": 11.4, "Pt": 16.9, "O": 10.2}}, "structure": {"cell": {"a": 7.277, "b": 10.316, "c": 3.134}, "sites": [["Hg", "2a", 0, 0, 0], ["Pd", "4f", 0.25, 0.25, 0.5], ["Pt", "2b", 0.5, 0, 0], ["O", "4j", 0, 0.1696, 0.5], ["O", "8p", 0.2005, 0.3715, 0]], "relaxed_in": "r²SCAN", "starting_structure": "a calculated one from the Open Quantum Materials Database"}, "ground_state": {"method": "r²SCAN", "program": "our DFT code", "energy_above_hull_meV_per_atom": 35, "magnetic_order": "none"}, "notes_on_the_results": {"notes": ["The remaining notes are on the crystal's structure and ground state.", "The ground state's bands, in r²SCAN, touch or overlap only slightly, and that functional can close a real gap."]}, "run_times": {"this_property": ["Our DFT code, r²SCAN single point with Bader charges (10 atoms, 768 k-points): 56 s on 4 vCPUs (Intel Xeon)."]}}